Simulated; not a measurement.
{"title": "A matched pair for the selective deposition of HfO₂: Hf(NMe₂)₄, with SiMe₂Cl₂ as the inhibitor, on Ru(0001) and on HfO₂", "precursor": "Hf(NMe₂)₄ [tetrakis(dimethylamido)hafnium]", "inhibitor": "SiMe₂Cl₂ [dichlorodimethylsilane]", "series": ["Selective deposition: Hf(NMe₂)₄ [tetrakis(dimethylamido)hafnium], after each inhibitor, on two surfaces. The first is bare Ru(0001), and the second is amorphous HfO₂ with 6.7 OH per nm²"], "method": "Plane-wave PAW DFT, on periodic slabs. Learned potentials quenched any glass and proposed the poses and paths, and r²SCAN+rVV10 refined the lowest, so it gives the structures, bond lengths and charges. The other functionals' energies are single points on those structures, with hybrids only where the slab has a gap. A lower pose or path may exist, and only a few sorts of first reaction were searched. On a layer those were up to three sorts at what is left of the surface, and one attack on the inhibitor.", "known_errors": "Such calculations failed our test of whether they predict a measured selectivity. A kinetic rule, which we fixed beforehand, turned their energies into a call of growth on one surface, on the other, or with no selectivity. It was right for 22 of 50 published cases (44%), where always saying “no selectivity” is right for 25. Of the 25 selective cases it got 6 and had 3 backwards, and it called 9 of the other 25 selective. Where all the functionals agreed it was right for 19 of 38. On 24 further cases it got 11, as does that same guess. This tests the slabs, the energies and that rule together, and says nothing of any one energy's accuracy. The simpler comparisons of rates that are given here weren't tested themselves, and neither they nor the methods' agreement should be read as a forecast of whether or where a film grows. Each surface is one small, ideal patch, which is taken to stay as it is. A rate is that of the most reactive site that was found, however scarce, so a face with few such sites can seem as reactive as one with many. Steps, grain boundaries, dirt, later reactions, the precursor's decomposition in the gas and the growth of nuclei are left out, so a ratio of first steps' rates isn't a film's selectivity. This method's transition states missed our check against measurements: r²SCAN+rVV10 put 18 of 19, mostly of small molecules on silicon and metals, lower against the gas than experiments do, and was off by 0.38 eV on average (76% of their mean size, or 3.7 decades in a rate at 250 °C), and rev-vdW-DF2 by 0.30 eV (59%). A second check judged r²SCAN+rVV10's mean errors by pass marks that we fixed beforehand. Its measurements are mostly of small molecules, and its desorptions mostly of weakly bound ones, near 200 K. The 55 free-energy barriers to desorption from metals were 22% off, mostly too high, which passes, but is no better than guessing one value for all (rev-vdW-DF2 was 30% off, mostly too low, and misses). Without Au and Ag r²SCAN+rVV10's error is 32%, which would miss. The 31 on bare oxides and graphite were 18% off, which passes (rev-vdW-DF2 was 29% off, and misses). The 20 prefactors of desorption were 1.5 decades off, mostly too high, which only just passes, but is no better than guessing one value for all. The 16 free-energy barriers to a first reaction on metals were 26% off, mostly too low, which misses (rev-vdW-DF2 was 26% off, mostly too low, and misses). The 14 free-energy barriers to a layer's decomposition on metals were 51% off, mostly too high, which misses, and is no better than guessing one value for all (rev-vdW-DF2 was 50% off, and misses). The worst was four times too high, in a perfect layer that left its fragments no free site, and 3 more layers gave no value. The 10 chances that a precursor reacts at a collision were 4.2 decades off, too high in 8, which misses, and is no better than guessing one value for all (rev-vdW-DF2 was 4.0 decades off, too high in 8, and misses). About half of those references are our estimates from the dose that saturates a face, whereas the calculation is for its best site. The 12 chances that H₂ or CH₄ reacts at a collision with a metal were 1.6 decades off, too high in 12, which passes (rev-vdW-DF2 was 1.0 decades off, too high in 10, and passes). The 43 full layers' densities were 27% off, which misses. On metals the outcome was right for 42 of 43 molecules that react on heating, and 18 of 27 that leave whole, which misses. Another 5 of its slowest cases hadn't ended. No rate was checked for a precursor of Mo, Ru or Hf, on a native oxide, or for any precursor on a layer.", "definitions": "Energies are electronic ones, in eV, with no zero-point term. A binding energy, a top and a reaction energy count from the surface and the molecule apart, and are negative where they lie lower. A reaction's top is its highest saddle, or what stands in for one, and its products may lie higher still. Its barrier is that top above the whole molecule's bound state, as it's given. No barrier was searched between that state and the gas or a path's start, so the desorption barrier is taken as the binding's size. A reaction's values are those of the site where its path was followed, and its product may lie lower at another. A table of the fastest reaction's rates takes each method's own fastest at each temperature. Where an earlier saddle is given, though, it does lie between the gas and the bound state, and the top is the highest after it. But on a layer each reaction's way in from the gas was followed too, and gives the top where it's the harder step. A layer's loss counts from the intact layer, with any co-reactant apart. It's that of one of the better-held molecules, so a weaker one may go sooner, and the last ones later. A method that has no value for it is given r²SCAN+rVV10's in the fates. Those and the uptakes are a freshly dosed layer's, before any co-reactant. A star marks what is bound to the surface, and ·H a molecule or ligand that has taken up a hydrogen.", "rates": {"about": "Rates are by transition-state theory, from each named method's energies on r²SCAN+rVV10's structures, with a value for each temperature. The spread is the range of the methods' logarithms. rev-vdW-DF2 and optB88-vdW are close kin, so their agreement shows little. Gases are ideal, with their translation, rigid rotation, symmetry number and spin. Calculated vibrations are r²SCAN+rVV10's harmonic ones, of the whole molecule and of the surface's light atoms that it engages. A small imaginary one counts as real, and any under 50 cm⁻¹ is raised to that. Estimated vibrations come from a rule of ours, which turns a gas's rigid motions into soft vibrations and is fitted to calculated ones, so their prefactors are only typical ones. On 919 calculated states, most of them outside that fit, it misses the free energy's thermal part by 12% on average (about 13-fold in a rate at 280 °C), and by far more with bulky ligands, so it's shifted to match a like calculated state where there is one. For a bulky precursor that is bonded or reacting on an insulator's layer, that shift instead comes from fits of ours to how tightly its structure is held, made on about 4,000 calculated states. With each face left out in turn, they miss those states' thermal part by 5% on average (about threefold in a rate at 250 °C). They're less sure in the most crowded states, and at a top that is no saddle. On a conductor's layer the same fits are used, and are less sure, since they were made on insulators. They're corrected there by half of their mean miss on the clean face, for that precursor or else for others. Every site is taken to cover 0.2 nm², to match the calculated one, to ignore its neighbours and to trap each molecule that strikes it while it's empty. Desorption follows from that by detailed balance. Where an earlier saddle lies between the gas and the bound molecule, desorption has to cross that too. “At once” marks a constant over kT/h, about 10¹³ s⁻¹, where this theory fails and no spread is given. A reaction's rate is how fast an unreacted site is converted for good, if that were its only reaction. A product can fall back until its by-product leaves, or until a further step uses it up, which is assumed to take a second. Only the time that a site spends unreacted is counted, so a rate can exceed that step's. A layer's group that leaves as a molecule counts as lost only once it's in the gas. An H atom that splits off an arriving molecule on a metal is assumed not to return. The rate includes the wait for a molecule, so it can't exceed the collisions, and methods that all reach that limit may still differ on the barrier. Tunnelling, other conformers and a weakly bound molecule's free gliding are left out, so the spread isn't the whole error. These are single steps on an ideal face, and not rates of growth.", "celsius": [150, 250, 350], "pressures_Pa": {"precursor": 10, "inhibitor": 100}}, "surfaces": {"Ru(0001)": {"is": "bare Ru(0001)", "work_function_eV": {"r²SCAN+rVV10": 5.15}}, "HfO₂": {"is": "amorphous HfO₂ with 6.7 OH per nm²", "note": "This is one patch of 1.2 nm² of one glass, whose sites differ from each other and from other patches'.", "slab's_band_edges_from_the_vacuum_eV": {"r²SCAN+rVV10": {"highest_filled": -5.69, "lowest_empty": -1.4}, "HSE06-D3(BJ)": {"highest_filled": -6.39, "lowest_empty": -1.07}}}}, "precursor_on_the_clean_surfaces": {"Ru(0001)": {"cell": "1.01 nm², 64 atoms before the gas, 3×3 k-points and 510 eV", "doubts": ["Some of these results are doubtful; see the notes after them."], "whole_molecule": {"held_by": "3 bonds between its Hf and the face's Ru and 3 bonds between its N and the face's Ru", "shortest_distances_Å": {"its Hf to the face's Ru": 2.85, "its N to the face's Ru": 2.22}, "its_most_stretched_bond": "Hf–N, by 5%", "bader_charge_of_the_bound_molecule_e": 0.01, "binding_energy_eV": {"r²SCAN+rVV10": -4.0, "rev-vdW-DF2": -3.24, "optB88-vdW": -3.21, "spread": "0.79 eV (20%)"}, "vibrations": "calculated", "desorption": {"log10_rate_constant_per_second": {"r²SCAN+rVV10": [-23.9, -14.8, -8.6], "rev-vdW-DF2": [-14.8, -7.4, -2.5], "optB88-vdW": [-14.5, -7.2, -2.3], "spread": [9.4, 7.6, 6.3]}}}, "fastest_reaction_by_r²SCAN+rVV10_at_250_C": {"equation": "Hf(NMe₂)₄ → C₈H₂₃HfN₄* + H*, by C–H scission", "doubts": ["Some of these results are doubtful; see the notes after them."], "sort": "scission of one of its C–H bonds", "lengths_at_its_top_Å": {"C–H, parting": 1.52}, "bader_charge_of_the_gas's_atoms_at_its_end_e": -0.48, "reaction_energy_eV": {"r²SCAN+rVV10": -4.51, "rev-vdW-DF2": -3.7, "optB88-vdW": -3.55, "spread": "0.96 eV (21%)"}, "vibrations": "calculated", "notes_on_the_results": {"doubts": ["On its path the molecule comes near its periodic image, so the values include that contact."]}}, "other_reactions": [{"equation": "Hf(NMe₂)₄ → Hf(NMe₂)₃* + NMe₂*", "doubts": ["Some of these results are doubtful; see the notes after them."], "r²SCAN+rVV10": {"reaction_energy_eV": -3.94}, "notes_on_the_results": {"doubts": ["At 250 °C its product mostly falls back.", "On its path the molecule comes near its periodic image, so the values include that contact."]}}], "notes_on_the_results": {"doubts": ["The bound molecule comes within 2.8 Å of its periodic image, so its energy includes that contact."]}}, "HfO₂": {"doubts": ["Some of these results are doubtful; see the notes after them."], "whole_molecule": {"held_by": "1 bond between its Hf and the face's O, 1 bond between its N and the face's Hf and 1 hydrogen bond between its N and the face's H", "shortest_distances_Å": {"its Hf to the face's O": 2.13, "its N to the face's Hf": 2.33, "its N to the face's H": 1.88}, "its_most_stretched_bond": "Hf–N, by 11%", "bader_charge_of_the_bound_molecule_e": 0.07, "binding_energy_eV": {"r²SCAN+rVV10": -2.19, "rev-vdW-DF2": -1.83, "optB88-vdW": -2.14, "HSE06-D3(BJ)": -2.18, "ωB97M-V": -2.24, "spread": "0.41 eV (19%)"}, "vibrations": "calculated", "desorption": {"log10_rate_constant_per_second": {"r²SCAN+rVV10": [-2.5, 2.2, 5.5], "rev-vdW-DF2": [1.7, 5.7, 8.3], "optB88-vdW": [-1.9, 2.7, 5.9], "HSE06-D3(BJ)": [-2.4, 2.3, 5.5], "ωB97M-V": [-3.2, 1.7, 5.0], "spread": [4.9, 4.0, 3.3]}}}, "fastest_reaction_by_r²SCAN+rVV10_at_250_C": {"equation": "O–H* + Hf(NMe₂)₄ → O–Hf(NMe₂)₃* + HNMe₂", "doubts": ["Some of these results are doubtful; see the notes after them."], "sort": "exchange of its NMe₂ with the face's O–H", "lengths_at_its_top_Å": {"O–H, parting": 1.1, "H–N, forming": 1.5, "Hf–O, forming": 2.56}, "desorption_barrier_of_the_by_product_eV": {"r²SCAN+rVV10": 1.08, "rev-vdW-DF2": 0.94, "optB88-vdW": 1.08, "HSE06-D3(BJ)": 0.92, "ωB97M-V": 1.17, "spread": "0.25 eV (23%)"}, "vibrations": "calculated and estimated", "notes_on_the_results": {"doubts": ["Another proposed path, which might be lower, came to nothing in DFT."]}}, "other_reactions": [{"equation": "Hf(NMe₂)₄ → HfC₈H₂₄N₄(H)*, with what it took from the face in brackets", "no_result": "DFT followed it, but its top, its product or its rate was unsound, so its values are left out. As calculated it wasn't clearly faster than those that are given, though it might be."}, {"equation": "Hf(NMe₂)₄ → Hf(NMe₂)₃* + NMe₂*", "no_result": "DFT followed it, but its top, its product or its rate was unsound, so its values are left out. As calculated it wasn't clearly faster than those that are given, though it might be."}], "notes_on_the_results": {"doubts": ["The face has rearranged under the bound molecule, in that 1 of its Hf–O bonds parted. The binding includes that, and no barrier to it was searched for."]}}}, "inhibitor_on_the_clean_surfaces": {"Ru(0001)": {"cell": "1.01 nm², 64 atoms before the gas, 3×3 k-points and 510 eV", "whole_molecule": {"held_by": "2 bonds between its Cl and the face's Ru", "shortest_distances_Å": {"its Cl to the face's Ru": 2.61}, "bader_charge_of_the_bound_molecule_e": 0.01, "binding_energy_eV": {"r²SCAN+rVV10": -0.9, "rev-vdW-DF2": -0.67, "optB88-vdW": -0.73, "spread": "0.23 eV (26%)"}, "vibrations": "calculated"}, "fastest_reaction_by_r²SCAN+rVV10_at_250_C": {"equation": "SiMe₂Cl₂ → C₂H₅Cl₂Si* + H*, by C–H scission", "doubts": ["Some of these results are doubtful; see the notes after them."], "sort": "scission of one of its C–H bonds", "lengths_at_its_top_Å": {"C–H, parting": 1.4}, "bader_charge_of_the_gas's_atoms_at_its_end_e": -0.63, "reaction_energy_eV": {"r²SCAN+rVV10": -1.48, "rev-vdW-DF2": -1.12, "optB88-vdW": -1.05, "spread": "0.43 eV (29%)"}, "vibrations": "calculated", "log10_prefactor_per_second_at_250_C": 12.0, "notes_on_the_results": {"doubts": ["By r²SCAN+rVV10 at 250 °C its H could return within a second, so its rate holds only if that H is carried off.", "Its reaction energy is that of a lower form of the product, to which no way was calculated."]}}, "other_reactions": [{"equation": "SiMe₂Cl₂ → SiC₂H₆* + Cl* + Cl*", "doubts": ["Some of these results are doubtful; see the notes after them."], "r²SCAN+rVV10": {"reaction_energy_eV": -3.36}, "notes_on_the_results": {"doubts": ["Its reaction energy is that of a lower form of the product, to which no way was calculated."]}}, {"equation": "SiMe₂Cl₂ → SiC₂H₆* + Cl* + Cl*, in which further bonds part too", "doubts": ["Some of these results are doubtful; see the notes after them."], "r²SCAN+rVV10": {"reaction_energy_eV": -3.39}, "notes_on_the_results": {"doubts": ["Bonds other than its own changed too, and the energies include that.", "Its reaction energy is that of a lower form of the product, to which no way was calculated."]}}]}}, "inhibitor_layers": {"Ru(0001)": {"form": "a layer of SiC₂H₅Cl₂ from SiMe₂Cl₂, held by C–Ru and Cl–Ru bonds (SiMe₂Cl₂ → SiC₂H₅Cl₂* + ½ H₂)", "molecules_in_the_cell": 4, "molecules_per_nm2": 2.5, "height_Å": 5.2, "bonds_to_the_face": {"Si–Ru": {"for_each_molecule": 0.2, "mean_Å": 2.29}, "C–Ru": {"for_each_molecule": 2.8, "mean_Å": 2.24}, "Cl–Ru": {"for_each_molecule": 1.2, "mean_Å": 2.62}}, "share_of_the_face_hidden_from_above": 0.82, "widest_opening_from_above_Å": 1.9, "widest_opening_with_one_missing_Å": 5.7, "energy_of_adding_the_first_eV": {"r²SCAN+rVV10": -0.85, "rev-vdW-DF2": -0.61, "optB88-vdW": -0.61, "spread": "0.24 eV (28%)"}, "loss_by_heat": {"doubts": ["Only the scission of one of each molecule's Si–C bonds was searched. Its other bonds may part far sooner.", "Some of these results are doubtful; see the notes after them."], "reaction_energy_eV": {"r²SCAN+rVV10": -1.34, "rev-vdW-DF2": -1.26, "optB88-vdW": -1.09, "spread": "0.25 eV (19%)"}, "vibrations": "estimated", "log10_rate_of_crossing_its_top_per_molecule_per_second": {"r²SCAN+rVV10": [12.9, 13.0, 13.1], "rev-vdW-DF2": [12.9, 13.0, 13.1], "optB88-vdW": [12.9, 13.0, 13.1], "spread": [0.0, 0.0, 0.0]}, "notes_on_the_results": {"doubts": ["No barrier was found on the path to its product.", "Bonds other than its own changed too, and the energies include that.", "In SiC₂H₅Cl₂* → SiCH₃Cl* + CH₂* + Cl* nothing was followed to the gas. Its products lie where the path ended, which may be far above their lowest places. So the molecule may decompose nearly as fast as it crosses that top.", "The layer stops before it's crowded, as one more molecule reacted further. Its open sites may make a loss far easier than in a denser layer.", "Of the layer's molecules, 1 broke further as it was packed. Only the others were tried, and the best held of those where the better-held half has none."]}}, "notes_on_the_results": {"doubts": ["With one more molecule, other bonds changed as DFT relaxed it, so a denser layer of further products may form."]}}, "HfO₂": {"form": "a layer of SiC₂H₆Cl from SiMe₂Cl₂, held by Si–O bonds, in place of some of the face's H (SiMe₂Cl₂ + H* → SiC₂H₆Cl* + HCl)", "molecules_in_the_cell": 4, "molecules_per_nm2": 3.3, "height_Å": 3.1, "bonds_to_the_face": {"Si–O": {"for_each_molecule": 1.0, "mean_Å": 1.63}}, "share_of_the_face_hidden_from_above": 0.86, "widest_opening_from_above_Å": 2.3, "widest_opening_with_one_missing_Å": 2.9, "face's_protons_left_in_the_cell": {"O–H": 4}, "energy_of_adding_the_first_eV": {"r²SCAN+rVV10": -0.65, "rev-vdW-DF2": -0.56, "optB88-vdW": -0.69, "HSE06-D3(BJ)": -0.73, "ωB97M-V": -0.7, "spread": "0.17 eV (26%)"}, "loss_by_heat": {"equation": "C₂H₆ClOSi* + H* → C₂H₇ClOSi", "doubts": ["Some of these results are doubtful; see the notes after them."], "vibrations": "calculated", "log10_rate_per_molecule_per_second": {"r²SCAN+rVV10": [1.8, 5.2, 7.2], "rev-vdW-DF2": [5.5, 7.8, 8.9], "optB88-vdW": [2.8, 6.0, 8.1], "HSE06-D3(BJ)": [0.3, 4.0, 6.4], "ωB97M-V": [-0.2, 3.5, 6.0], "spread": [5.7, 4.3, 2.9]}, "notes_on_the_results": {"doubts": ["Its saddle is very loose, or another motion's.", "The layer is crowded, in that its weakest molecule gains 0.7 eV less than a lone one in r²SCAN+rVV10. Any one molecule's loss can relieve that, so a fast loss may only thin the layer."]}}}}, "precursor_on_a_full_layer": {"HfO₂": {"note": "These take the layer as given, though r²SCAN+rVV10 doesn't show it to stay at 150 or 250 or 350 °C.", "not_searched": ["The clean face's reaction Hf(NMe₂)₄ → Hf(NMe₂)₃* + NMe₂* wasn't searched here."], "whole_molecule": {"held_by": "no bond or hydrogen bond, going by distances", "shortest_distances_Å": {"its Hf to an inhibitor's Cl": 3.74}, "height_of_its_Hf_above_the_undisturbed_layer's_highest_heavy_atom_Å": 0.7, "bader_charge_of_the_bound_molecule_e": 0.02, "binding_energy_eV": {"r²SCAN+rVV10": -0.74, "rev-vdW-DF2": -0.57, "optB88-vdW": -0.99, "HSE06-D3(BJ)": -0.78, "ωB97M-V": -0.93, "spread": "0.42 eV (57%)"}, "vibrations": "estimated", "desorption": {"log10_prefactor_per_second_at_250_C": 19.1, "log10_rate_constant_per_second": {"r²SCAN+rVV10": [11.6, 13.0, "at once"], "rev-vdW-DF2": ["at once", "at once", "at once"], "optB88-vdW": [8.7, 10.7, 12.0], "HSE06-D3(BJ)": [11.1, 12.6, "at once"], "ωB97M-V": [9.4, 11.3, 12.5]}}}, "fastest_reaction_by_r²SCAN+rVV10_at_250_C": {"equation": "Hf(NMe₂)₄ → HfC₈H₂₄N₄(H)*, with what it took from the face in brackets", "doubts": ["Some of these results are doubtful; see the notes after them."], "sort": "a reaction in which the face's O–H bond parts", "lengths_at_its_top_Å": {"O–H, parting": 1.18, "N–H, forming": 1.41}, "vibrations": "calculated and estimated", "log10_prefactor_per_second_at_250_C": 9.8, "notes_on_the_results": {"doubts": ["By r²SCAN+rVV10 at 250 °C its product mostly falls back, so its rate rests on the assumed further step, and would be higher if that is quicker."]}}, "other_reactions": [{"equation": "O–H* + Hf(NMe₂)₄ → O–Hf(NMe₂)₃* + HNMe₂", "doubts": ["Some of these results are doubtful; see the notes after them."], "notes_on_the_results": {"doubts": ["The search drew one of the face's own O atoms 2.6 Å up in the products, and the energies include that. No barrier to that was calculated.", "Other bonds changed too, or an inhibitor was pushed up, and the energies include that."]}}, {"equation": "O–[C₂H₆ClSi]* + Hf(NMe₂)₄ → O–Hf(NMe₂)₃* + [C₂H₆ClSi]NMe₂, where the inhibitor's group is in square brackets, and the product has changes beyond this equation (with the last product in the gas, 1 of the inhibitors' Si–Cl bonds parted, 1 more Si–N bond formed with an inhibitor's Si and 1 Hf–Cl bond formed with an inhibitor's Cl)", "doubts": ["Some of these results are doubtful; see the notes after them."], "notes_on_the_results": {"doubts": ["Its saddle wasn't followed down to the reactants and the products.", "Other bonds changed too, or an inhibitor was pushed up, and the energies include that."]}}]}}, "precursor_on_a_layer_with_one_molecule_missing": {"HfO₂": {"note": "These take the layer as given, though r²SCAN+rVV10 doesn't show it to stay at 150 or 250 or 350 °C.", "not_searched": ["The clean face's reaction Hf(NMe₂)₄ → Hf(NMe₂)₃* + NMe₂* wasn't searched here."], "whole_molecule": {"held_by": "no bond or hydrogen bond, going by distances", "shortest_distances_Å": {"its H to the face's H": 2.1}, "height_of_its_Hf_above_the_undisturbed_layer's_highest_heavy_atom_Å": 1.8, "bader_charge_of_the_bound_molecule_e": 0.01, "binding_energy_eV": {"r²SCAN+rVV10": -0.76, "rev-vdW-DF2": -0.61, "optB88-vdW": -0.99, "HSE06-D3(BJ)": -0.87}, "vibrations": "estimated", "desorption": {"log10_prefactor_per_second_at_250_C": 19.1, "log10_rate_constant_per_second": {"r²SCAN+rVV10": [11.4, 12.9, "at once"], "rev-vdW-DF2": ["at once", "at once", "at once"], "optB88-vdW": [8.6, 10.6, 12.0], "HSE06-D3(BJ)": [10.0, 11.8, 12.9], "ωB97M-V": [9.9, 11.7, 12.9]}}}, "fastest_reaction_by_r²SCAN+rVV10_at_250_C": {"equation": "O–H* + Hf(NMe₂)₄ → O–Hf(NMe₂)₃* + HNMe₂", "sort": "exchange of its NMe₂ with the face's O–H", "lengths_at_its_top_Å": {"O–H, parting": 1.11, "H–N, forming": 1.45, "Hf–O, forming": 2.38}, "desorption_barrier_of_the_by_product_eV": {"r²SCAN+rVV10": 0.22, "rev-vdW-DF2": 0.02, "optB88-vdW": 0.19, "HSE06-D3(BJ)": 0.06, "ωB97M-V": 0.38, "spread": "0.36 eV (164%)"}, "vibrations": "calculated and estimated", "log10_prefactor_per_second_at_250_C": 8.7}, "other_reactions": [{"equation": "Hf(NMe₂)₄ → HfC₈H₂₄N₄(H)*, with what it took from the face in brackets", "doubts": ["Some of these results are doubtful; see the notes after them."], "notes_on_the_results": {"doubts": ["At 250 °C its product mostly falls back.", "Its product has a HfC₈H₂₅N₄ with no bond to the face or the layer. Whether that would stay wasn't calculated."]}}, {"equation": "O–[C₂H₆ClSi]* + Hf(NMe₂)₄ → O–Hf(NMe₂)₃* + [C₂H₆ClSi]NMe₂, where the inhibitor's group is in square brackets", "doubts": ["Some of these results are doubtful; see the notes after them."], "notes_on_the_results": {"doubts": ["Its saddle wasn't followed down to the reactants and the products.", "Other bonds changed too, or an inhibitor was pushed up, and the energies include that."]}}]}}, "comparison": {"about": "These are calculated steps on ideal slabs, and no forecast of whether or where a film grows, even where the methods agree. A rule that we built on such steps called 22 of 50 published cases of selective deposition rightly (44%), where always saying “no selectivity” gets 25. What follows comes from the same states as the rates above. The precursor's uptake is how often an empty site gains it for at least a second. Where the bound molecule stays that long, every collision is assumed to count, less any that a calculated saddle before that state turns back. Otherwise it's the collisions times the chance of its likeliest reaction that leaves its central atom there. It has a range where a product can fall back or carry that atom off, or where the whole molecule, if it ignored its neighbours, would fill most sites but leaves within a second, as the further step that uses that state up takes a second or no time. Where r²SCAN+rVV10 has a by-product leave within that second, its calculated exit is the further step, and gives no range. By our own criterion the inhibitor stays where a lone molecule takes the layer's form within 100 s at 100 Pa, and then can't return to the gas within a second. A form that loses an H to a metal, or an acidic one to a bare metallic nitride's N or a metal's adsorbed O (whose hop to the metal is assumed), stays instead unless it's over 0.2 eV uphill in free energy, with that H adsorbed or gone as H₂ at 0.1 Pa, and always where we lack the H's energy. The layer is then taken to be complete, unless heat removes one of its molecules, or takes one over the top of a scission on a metal (other than a β hydrogen's), within a second, which may only thin it, and the precursor then has no rate. Nor has it where a form that wouldn't last crosses such a top, or loses one of two fragments other than H, sooner than it returns to the gas. Otherwise, where no form stays the surface is taken to be clean, though a few molecules may still break there, and where only another form does, whose layer wasn't calculated, the precursor has no rate. A layer is full by our own cut-off on what a further molecule gains, and a missing molecule's site is as it was before the inhibitor came. Further bonds, cross-links and reactions of a molecule's leftover ligands are left out, and only a few sorts of loss were searched. A form that has given off a by-product is assumed not to return, though on a hydroxylated oxide it might, by taking a neighbouring OH's proton.", "the_inhibitor's_fate": {"Ru(0001)": {"note": "These leave out a possible way of decomposing, which wasn't searched.", "r²SCAN+rVV10": ["thins or decomposes", "thins or decomposes", "thins or decomposes"], "rev-vdW-DF2": ["thins or decomposes", "thins or decomposes", "thins or decomposes"], "optB88-vdW": ["thins or decomposes", "thins or decomposes", "thins or decomposes"]}, "HfO₂": {"r²SCAN+rVV10": ["thins or decomposes", "thins or decomposes", "thins or decomposes"], "rev-vdW-DF2": ["thins or decomposes", "thins or decomposes", "thins or decomposes"], "optB88-vdW": ["thins or decomposes", "thins or decomposes", "thins or decomposes"], "HSE06-D3(BJ)": ["thins or decomposes", "thins or decomposes", "thins or decomposes"], "ωB97M-V": ["stays", "thins or decomposes", "thins or decomposes"]}}, "log10_of_the_precursor's_uptake_on_Ru(0001)_over_that_on_HfO₂": {"without the inhibitor": {"r²SCAN+rVV10": [0.0, 0.0, 0.0], "rev-vdW-DF2": [0.0, 0.0, 0.2], "optB88-vdW": [0.0, 0.0, 0.0], "spread": [0.0, 0.0, 0.2]}}, "at_250_C": {"the inhibitor": "By r²SCAN+rVV10, on Ru(0001) the inhibitor thins or decomposes, and on HfO₂ it thins or decomposes. On Ru(0001) the layer's form lasts only if the H that it loses is carried off. On Ru(0001) heat breaks up a better-held molecule of the layer in very roughly 10^-13 s (SiC₂H₅Cl₂* → SiCH₃Cl* + CH₂* + Cl*, -1.3 eV), though its fragments may rejoin. What that leaves can differ from the calculated gap. On Ru(0001) 1 of the layer's 4 molecules broke further as it was packed. On HfO₂ heat removes a better-held molecule of the layer in very roughly 10^-5 s (C₂H₆ClOSi* + H* → C₂H₇ClOSi, +1.6 eV), which may only thin it, as it's crowded. What that leaves can differ from the calculated gap.", "without the inhibitor": "By r²SCAN+rVV10, on Ru(0001) the precursor binds by 4.0 eV and stays, and is assumed to be taken up at every collision, which is an upper limit, as any barrier on its way in is left out. On HfO₂ the precursor is taken up by reacting (O–H* + Hf(NMe₂)₄ → O–Hf(NMe₂)₃* + HNMe₂), at about 10^4 s⁻¹. Its calculated uptake is within tenfold on the two by all 3 methods. It's over 1 s⁻¹ on both by all 3 methods."}}, "run_times": {"about": "Measured hours of all the calculations that this pair draws on, most of which other records share. A card is a GPU.", "programs": ["dft", "dft", "PET-MAD-S 1.6.0", "simple-dftd3 1.7"], "r²SCAN+rVV10": {"core_hours": 2081.77}, "rev-vdW-DF2": {"core_hours": 250.13}, "optB88-vdW": {"core_hours": 271.46}, "HSE06-D3(BJ)": {"core_hours": 289.53, "card_hours": 0.08}, "ωB97M-V": {"core_hours": 835.19, "card_hours": 0.17}, "searches, and other runs": {"core_hours": 578.17, "card_hours": 0.4}}}